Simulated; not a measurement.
{"formula": "AcRu2B2", "space_group": "Fddd", "property": "relaxed structure and formation energy", "method": {"name": "r²SCAN", "program": "dft", "known_error": "On alloys and other crystals with few anions or none in our tests, it missed measured formation enthalpies by 0.05 eV per atom and volumes by 1.5% on average."}, "notes": ["A learned potential took the relaxation's first steps, and DFT finished it. No distortion of lower symmetry was looked for, except any that an order of spins or orbitals brings, so the crystal may be unstable against one.", "The values with spin–orbit coupling rest on a further run, with no atom moved. All the others leave it out.", "The hull is built from a list of measured and predicted phases of these elements, in the same method. Most of those were relaxed by a learned potential and then loosely by DFT, which in a few left the potential's cell as it was.", "In our tests the cohesive energies of 22 transition metals missed by 0.4 eV per atom on average, and a compound carries its elements' errors in proportion.", "The states at the Fermi level are averaged over about 0.1 eV.", "The formation energy is relative to fcc Ac, hcp Ru and α-rhombohedral B.", "Our list of phases has no other structure of this formula, so none was compared.", "Actinium has no stable isotope, so this crystal is radioactive."], "structure": {"origin_choice": 2, "cell": {"a": 6.452, "b": 9.392, "c": 10.38}, "sites": [["Ac", "8a", 0.125, 0.125, 0.125], ["Ru", "16g", 0.125, 0.125, 0.4897], ["B", "16f", 0.125, 0.4521, 0.125]], "relaxed_in": "r²SCAN", "before_relaxation": {"source": "a calculated one, made by putting other elements into a structure from the Materials Project or the Crystallography Open Database and relaxing it with the learned potential PET-OMat", "space_group": "Fddd", "origin_choice": 2, "cell": {"a": 6.43, "b": 9.462, "c": 10.402}, "sites": [["Ac", "8a", 0.125, 0.125, 0.125], ["Ru", "16g", 0.125, 0.125, 0.4906], ["B", "16f", 0.125, 0.4512, 0.125]]}}, "values": {"formation_energy_eV_per_atom": -0.525, "energy_above_hull_meV_per_atom": 0, "cohesive_energy_eV_per_atom": 6.22, "band_gap_eV": 0.0, "states_at_fermi_level_per_eV_per_atom": 0.42, "unenhanced_sommerfeld_coefficient_mJ_per_K2_per_mol_of_atoms": 0.99, "density_g_per_cm3": 9.52, "volume_Å3_per_atom": 15.73, "magnetic_order": "none", "formation_energy_with_spin_orbit_eV_per_atom": -0.528, "band_gap_with_spin_orbit_eV": 0.0, "states_at_fermi_level_with_spin_orbit_per_eV_per_atom": 0.41, "dimensions_of_bonding": 3, "is_polar": false, "nearest_neighbours_Å": {"Ru–B": 2.13, "Ac–B": 3.07}, "neighbours": {"Ac": "6 B (2 at 3.07 and 4 at 3.14 Å), 10 Ru (4 at 3.09, 4 at 3.52 and 2 at 3.79 Å) and 4 Ac at 3.85 Å [4 more B at 3.61 Å]", "Ru": "4 B (2 at 2.13 and 2 at 2.15 Å), 3 Ru (1 at 2.81 and 2 at 2.86 Å) and 4 Ac (2 at 3.09 and 2 at 3.52 Å)", "B": "4 Ru (2 at 2.13 and 2 at 2.15 Å) and 3 Ac (1 at 3.07 and 2 at 3.14 Å)"}, "lowest_mixture_of_other_formulas": [{"formula": "Ac2Ru7B8", "space_group": "P4_2/m", "share_of_atoms": 0.85, "formation_energy_eV_per_atom": -0.522, "structure_is_by_analogy": true}, {"formula": "Ac2Ru", "space_group": "Pnma", "share_of_atoms": 0.15, "formation_energy_eV_per_atom": -0.205, "structure_is_from": "Alexandria"}], "energy_above_that_mixture_meV_per_atom": -51}, "notes_on_the_results": {"notes": ["The relaxed crystal is itself among the listed phases, one built by analogy with a form of PrRu₂B₂.", "No lower state came from starting with parallel spins."]}, "run_times": {"relaxation_and_ground_state": ["The learned potential PET-MAD, first guess at the structure, which DFT may not use (10 atoms): 14 s on 4 vCPUs (AMD EPYC).", "r²SCAN single point, 5 runs (10 atoms): from 19 s (6×6×6 k-mesh, light settings) to 60 s (6×6×6 k-mesh, spin-polarised, light settings) on 4 vCPUs (Intel Xeon), summing to 3.2 min.", "r²SCAN relaxation (10 atoms, 256 k-points, 7 steps): 50 s on 16 vCPUs (Intel Xeon).", "r²SCAN single point with band energies (10 atoms, 288 k-points, bands at 258 k-points): 21 s on 16 vCPUs (Intel Xeon).", "r²SCAN single point with density of states (10 atoms, 5×5×5 k-mesh, 10×10×10 k-mesh for the density of states): 13 s on 16 vCPUs (Intel Xeon).", "r²SCAN+SOC single point with density of states (10 atoms, 5×5×5 k-mesh, 10×10×10 k-mesh for the density of states): 2.2 min on 16 vCPUs (Intel Xeon).", "Together these used 72 vCPU-minutes."]}}